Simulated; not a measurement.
{"material": "amorphous P₀.₉Nb₀.₁O₂.₅ on monolayer MoSe₂", "family": "amorphous insulators on monolayer channels", "design": {"channel": "MoSe2", "host": "P", "guest": "Nb", "share": 0.1, "nitrogen": 0}, "what": "band alignment of amorphous P₀.₉Nb₀.₁O₂.₅ and monolayer MoSe₂, as the mean of 16 stacks", "method": "A stack is periodic, with one perfect trigonal prismatic sheet of 12 formula units between the two faces of a film of the insulator. The film was melted and quenched alone by the learned potential PET-MAD, with every mass set to 25 u, and four hydrogens on each face, which extra anions balance (two H₂O in an oxide). Restraints kept it within 21 Å, the anions apart, and each hydrogen on an anion near its face. That potential, with D3's dispersion, laid the sheet on the film and set the stack's height. Then r²SCAN+rVV10 relaxed its atoms for up to about eight steps at Γ, and r²SCAN at one other k-point lined up the sheet and the film's middle by the potentials at their atoms. The insulator's edges are medians over 6 cells of the glass alone, which PET-MAD quenched and r²SCAN relaxed. They are from PBE0 with 1/ε∞ of exact exchange, in one snapshot of PET-MAD's zero-point and 300 K vibrations. The sheet is cut from the 2H crystal, as r²SCAN+rVV10 relaxes that. Its edges are the free sheet's in HSE06, each moved as spin–orbit coupling moves r²SCAN's. The code is our DFT code, but for the crystal, the spin–orbit shifts and the glass's ε∞, which are VASP's. The optical permittivity is from r²SCAN in VASP.", "check_against_measurements": {"summary": "This method failed its check, against 20 barriers for holes by photoemission on MoS₂ and WS₂ of one or more layers. A change of insulator was 1.31 eV off (root mean square), where 0.5 was allowed and predicting no change gives 1.28. The values were 1.0 eV off, and the worst, one each of TiO₂ and ZnO, 2.5 eV. Three changes of channel on silica were 0.95 eV off, against 0.57. Six conduction edges by internal photoemission were from 0.4 eV too low to 1.4 eV too high. These figures are from before hydrogen was tethered to the anions in the melt. The channel's gap, which the barrier for electrons subtracts, is unchecked, as are the density, the permittivity and the bonds.", "properties": {}}, "caveats": ["The barriers rest on the dipoles of the film's faces, which the potential and the assumed amount of hydrogen set, and the standard errors leave that out. The potential feels no long-range field, and nothing keeps a film unpolarised. So a stack's barriers are for the film's middle, between faces whose own can differ by 2 eV. An insulator that is grown on a sheet may meet it quite differently, and its screening of the sheet's gap isn't included.", "A stack has a gap if r²SCAN gives it over 0.3 eV at its one k-point. The others are averaged in, and the mean is unsound if they are the majority.", "By our own rule, a cell is partly crystallised if its cations' strongest Bragg peak is over half a perfect crystal's. Glassy ones have 0.15 to 0.4 of it, and some lie between.", "The hybrid's gaps of these glasses can miss those of real films by about 2 eV either way. Silica's is 9.9 eV against a measured 8.9 (Afanas'ev and Stesmans, 2000).", "The quick quench leaves defects in some films, such as molecules of water, or silicon with under four anions."], "percent_of_stacks_with_a_gap": 6.25, "channel_gap_ev": 1.799, "values": {"electron_barrier_ev": null, "hole_barrier_ev": null, "insulator_gap_ev": 8.629, "density_g_cm3": 1.99, "optical_permittivity": 2.057}, "standard_errors_of_sampling": {"electron_barrier_ev": 0.479, "hole_barrier_ev": 0.352, "insulator_gap_ev": 0.272, "density_g_cm3": 0.026, "optical_permittivity": 0.015}, "standard_deviation_between_stacks_ev": 1.275, "with_the_glass_edges_from": {"r2scan": {"electron_barrier_ev": null, "hole_barrier_ev": null}, "hse06": {"electron_barrier_ev": null, "hole_barrier_ev": null}, "dielectric_dependent_pbe0_at_rest": {"electron_barrier_ev": null, "hole_barrier_ev": null}}, "partly_crystallised_but_counted_with_the_rest": {"stacks": "0 of 16", "cells_of_the_glass": "0 of 6"}, "estimate_for_four_sheets": {"how": "No such stack was calculated. Four free sheets' edges are placed by the potentials at their outermost sheet's atoms, in the monolayer's line-up. They are from a 6×6 k-mesh, which can widen the gap by about 0.1 eV.", "electron_barrier_ev": null, "hole_barrier_ev": null, "channel_gap_ev": 1.539}, "definitions": "The barrier for holes is the channel's valence edge less the insulator's, and that for electrons is the insulator's conduction edge less the channel's. By our own rule, the glass's valence edge passes over one filled level for every 20 anions, which in oxides usually puts it 0.2 to 0.7 eV under the highest, and with nitrogen can put it further. Its conduction edge passes over up to as many empty levels that are spread over fewer than ten atoms.", "notes_on_the_results": {"why_null": "Most of this design's stacks have no gap, so charge can cross their interfaces and pin the line-up. The mean barriers are left null, as are those of each stack with no gap."}, "run_times": ["r²SCAN and HSE06 on the channel in our DFT code, 2 runs (3 to 12 atoms): 10 to 58 s each on 16 vCPUs (AMD EPYC).", "melt, quench and vibrations of the glass with PET-MAD, 6 runs (105 atoms): 2,076 to 3,043 s each on 4 vCPUs (AMD EPYC).", "r²SCAN relaxation of the glass in our DFT code, 6 runs (105 atoms): 503 to 1,063 s each on 16 vCPUs (AMD EPYC, Intel Xeon).", "levels of the glass in our DFT code, once with HSE06 and twice with dielectric-dependent PBE0, 6 runs (105 atoms): 266 to 417 s each on 16 vCPUs (AMD EPYC, Intel Xeon).", "melt and quench of the film with PET-MAD, 16 runs (145 atoms): 1,840 to 4,997 s each on 4 vCPUs (AMD EPYC).", "relaxation of the sheet on the film with PET-MAD and D3, 16 runs (181 atoms): 551 to 871 s each on 4 vCPUs (AMD EPYC).", "r²SCAN+rVV10 relaxation of the stack in our DFT code, 16 runs (181 atoms): 89 to 230 s each on 16 vCPUs (AMD EPYC, Intel Xeon)."]}